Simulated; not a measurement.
{"formula": "NaIrO3", "space_group": "Cmcm", "property": "Bader charges", "method": {"name": "r²SCAN, with Bader's analysis of the density", "program": "our DFT code", "known_error": "In our tests on over 100 crystals, our DFT code's and VASP's mean charges of an element differed by 0.01 e in the median, and by about 0.3 e at most, in perchlorates, where our DFT code's match a calculation with all the electrons."}, "notes": ["A Bader charge is not an oxidation state: in a salt it's usually smaller, and in an alloy it also counts how the atoms share the space.", "Our own script averages the atoms' charges, and gives any maximum of the density on a bond between two like atoms of a non-metal or metalloid to those atoms.", "Electrons between the atoms, as in an electride, count as an atom's unless the density has a maximum there.", "The values leave out spin–orbit coupling."], "values": {"mean_charges_e": {"Na": 0.89, "Ir": 1.99, "O": -0.96}, "mean_basin_volumes_Å3": {"Na": 7.7, "Ir": 11.7, "O": 12.1}}, "structure": {"cell": {"a": 3.067, "b": 10.166, "c": 7.152}, "sites": [["Na", "4c", 0, 0.2515, 0.25], ["Ir", "4a", 0, 0, 0], ["O", "4c", 0, 0.9277, 0.25], ["O", "8f", 0, 0.385, 0.5574]], "relaxed_in": "r²SCAN", "starting_structure": "a calculated one from the Materials Project"}, "ground_state": {"method": "r²SCAN", "program": "our DFT code", "energy_above_hull_meV_per_atom": 0, "magnetic_order": "none"}, "repeats": [{"of": "Bader's analysis", "report": ["The program critic2 divided VASP's r²SCAN density of our DFT code's structure among the atoms by Bader's method.", "Bader charges, in e, as each element's mean: Na +0.89, Ir +1.96 and O −0.95."]}], "run_times": {"this_property": ["Our DFT code, r²SCAN single point with Bader charges (10 atoms, 864 k-points, spin-polarised): 38 s on 16 vCPUs (AMD EPYC)."]}}